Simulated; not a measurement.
{"conductor": "Rh (fcc)", "boundary": "Σ67 (972)[-111] symmetric tilt boundary", "disorientation_deg": 24.4, "series": ["The resistance of grain boundaries in Rh (fcc): symmetric tilt about [-111]", "The resistance of the Σ67 (972)[-111] symmetric tilt boundary in cubic conductors"], "method": "Landauer transmission at zero bias between two semi-infinite perfect crystals, from plane-wave PAW DFT in our DFT code, in r²SCAN, PBEsol and LAK (the meta-GGA of Lebeda, Aschebrock and Kümmel), all on one structure. The junction's potential comes from a slab of 290 atoms, with about 15 Å or more of each crystal, k-points that span 38 Å or more, a Gaussian smearing of 0.1 eV and no search for lower electronic states. Each crystal's potential comes from a bulk run of its own. The plane waves fade out smoothly around 450 eV in r²SCAN, 360 eV in PBEsol and 570 eV in LAK. The conductance per area, G, is averaged over the electrons' energies at 300 K, with the atoms at rest, and is summed over 168 inequivalent k-points in r²SCAN, which the program refined. With G₁ and G₂ the perfect crystals' ballistic conductances, the specific resistance is 1/G − (1/G₁ + 1/G₂)/2, a formula that takes the arriving electrons' directions to be randomised. 1 fΩ m² is 10⁻¹⁵ Ω m². In r²SCAN, PBEsol and LAK we left out the program's second self-consistent run, at 300 K and on refined k-points.", "structure_found_by": "The clean boundary is flat, ordered and at 0 K. 1,030 trials on interatomic potentials, ranked by the learned potential PET-MAD, proposed its forms. r²SCAN relaxed the best in a periodic bicrystal, whose boundaries are about 12 Å apart, and this is the lowest that ended soundly, or the simplest that ties with it. It was then set between two perfect crystals at r²SCAN's lattice, which were held at the offset of that bicrystal's grains, and r²SCAN relaxed the 18 Å between them again, in a slab with about 7 Å or more of each.", "tests": "On 15 ordered grain boundaries in 11 conductors, 25 Å of each crystal in the slab changed the resistance by at most 0.5%. Relaxing a region about 10 Å thicker around each of those boundaries changed its resistance by at most 2%. As a second code, SIESTA with TBtrans repeated 200 of our smaller ordered boundaries in PBEsol, on the same structures and by the same formula. Of those, 95 had a guest, and 183 were drawn at random. It gave no result on 2 more. Our DFT code's whole resistance differed from SIESTA's by a median 1.3%, and by at most 20%.", "lab_check": "This method missed its lab check. As a share of what measured polycrystals show for each boundary crossed, which is itself uncertain by up to twofold, the median resistance of clean coincidence boundaries was about 90% in Al, 20% in Cu and 20% in Ni. Against less certain measurements it was about 50% in Au and 80% in Mo. Aluminium's coherent twin resisted 9 times as much as in its one measurement, in each of two programs. Earlier studies by this method missed too, as real boundaries in bulk metals resisted more than the calculated ones.", "doubts": ["Some of these results are doubtful; see the notes after them."], "results": {"r²SCAN": {"specific_resistance_fOhm_m2": 0.357, "conductance_per_fOhm_m2": 1.267, "perfect_crystal's_ballistic_conductance_per_fOhm_m2": 2.31, "percent_of_channels_reflected": 45.2, "program's_estimate_of_the_k_sum's_error_in_the_conductance_percent": 1.0}, "PBEsol": {"specific_resistance_fOhm_m2": 0.366, "conductance_per_fOhm_m2": 1.247, "perfect_crystal's_ballistic_conductance_per_fOhm_m2": 2.3, "percent_of_channels_reflected": 45.7, "program's_estimate_of_the_k_sum's_error_in_the_conductance_percent": 0.9}, "LAK": {"specific_resistance_fOhm_m2": 0.346, "conductance_per_fOhm_m2": 1.291, "perfect_crystal's_ballistic_conductance_per_fOhm_m2": 2.33, "percent_of_channels_reflected": 44.6, "program's_estimate_of_the_k_sum's_error_in_the_conductance_percent": 0.9}}, "range_across_methods_as_percent_of_their_mean": 5.8, "resistivity_that_one_such_boundary_across_a_line_every_10_nm_would_add_uOhm_cm": {"r²SCAN": 3.57, "PBEsol": 3.66, "LAK": 3.46}, "copper_calculated_likewise": {"boundary": "Σ67 (972)[-111] symmetric tilt boundary", "specific_resistance_fOhm_m2": {"r²SCAN": 0.13, "PBEsol": 0.129, "LAK": 0.134}, "this_boundary's_over_that": {"r²SCAN": 2.7, "PBEsol": 2.8, "LAK": 2.6}}, "the_boundary": {"about": "In r²SCAN, for the clean boundary in the periodic bicrystal. A bond joins atoms within 3.24 Å. An atom is disturbed if its neighbours lie, as a root mean square, over a tenth of the shortest bond from their places in either grain.", "lattice_constants_A": [3.801, 3.801, 3.801], "energy_J_m2": 1.563, "excess_volume_A3_per_A2": 0.32, "repeat's_area_A2": 83.6, "the_boundary's_plane_is": "a mirror", "disturbed_atoms_per_nm2": 33.5, "net_bonds_missing_per_nm2": 17.9, "shortest_distances_A": {"bicrystal": {"Rh–Rh": 2.35}, "bulk": {"Rh–Rh": 2.69}}}, "its_electrons": {"method": "r²SCAN", "percent_reflected_at_0.15_eV_below_the_Fermi_level_at_it_and_0.15_eV_above": [46, 45, 45], "least_and_most_Bader_charge_e": {"between_the_crystals": {"Rh": [-0.03, 0.03]}, "in_the_lower_crystal": {"Rh": 0.0}}}, "structure": {"repeat_in_the_plane_A": [[6.5829, 0.0, 0.0], [2.1943, 12.7004, 0.0]], "lower_crystal": {"fills_the_heights_below_A": 3.116, "vectors_A": [[6.5829, 0.0, 0.0], [2.1943, 12.7004, 0.0], [-2.1943, -5.592, 0.1642]], "atoms_A": [["Rh", 1.097, 2.796, 5.989]]}, "atoms_between_A": [["Rh", 3.291, 8.962, 3.183], ["Rh", 1.1, 3.374, 3.351], ["Rh", 7.678, 10.476, 3.529], ["Rh", 5.481, 4.884, 3.693], ["Rh", 5.479, 11.997, 3.852], ["Rh", 3.282, 6.398, 4.023], ["Rh", 1.089, 0.81, 4.183], ["Rh", 7.675, 7.916, 4.341], ["Rh", 5.482, 2.326, 4.498], ["Rh", 5.483, 9.44, 4.661], ["Rh", 3.295, 3.845, 4.856], ["Rh", 3.289, 10.954, 5.01], ["Rh", 1.093, 5.364, 5.171], ["Rh", 7.669, 12.467, 5.329], ["Rh", 5.478, 6.877, 5.486], ["Rh", 3.288, 1.286, 5.651], ["Rh", 3.288, 8.395, 5.791], ["Rh", 1.1, 2.817, 5.961], ["Rh", 7.682, 9.916, 6.159], ["Rh", 5.49, 4.323, 6.327], ["Rh", 5.484, 11.429, 6.482], ["Rh", 3.293, 5.833, 6.651], ["Rh", 1.09, 0.235, 6.798], ["Rh", 7.683, 7.353, 6.966], ["Rh", 5.483, 1.762, 7.106], ["Rh", 5.49, 8.882, 7.267], ["Rh", 3.306, 3.283, 7.494], ["Rh", 3.292, 10.379, 7.638], ["Rh", 1.11, 4.797, 7.81], ["Rh", 7.668, 11.877, 7.974], ["Rh", 5.488, 6.295, 8.12], ["Rh", 3.28, 0.723, 8.278], ["Rh", 3.267, 7.836, 8.401], ["Rh", 1.099, 2.263, 8.536], ["Rh", 7.679, 9.336, 8.83], ["Rh", 5.509, 3.738, 8.988], ["Rh", 5.493, 10.838, 9.153], ["Rh", 3.304, 5.231, 9.31], ["Rh", 3.274, 12.328, 9.411], ["Rh", 7.666, 6.789, 9.572], ["Rh", 5.464, 1.189, 9.661], ["Rh", 5.443, 8.323, 9.781], ["Rh", 3.364, 2.728, 10.206], ["Rh", 3.308, 9.821, 10.338], ["Rh", 1.133, 4.207, 10.518], ["Rh", 7.651, 11.244, 10.708], ["Rh", 5.485, 5.667, 10.791], ["Rh", 3.27, 0.14, 10.858], ["Rh", 3.325, 7.259, 10.92], ["Rh", 1.096, 1.665, 10.972], ["Rh", 5.789, 7.892, 12.141], ["Rh", 5.483, 0.728, 12.141], ["Rh", 1.181, 6.274, 12.141], ["Rh", 3.272, 11.863, 12.141], ["Rh", 3.312, 4.664, 12.141], ["Rh", 5.457, 10.439, 12.141], ["Rh", 5.646, 3.311, 12.141], ["Rh", 1.566, 8.954, 12.141], ["Rh", 1.096, 1.665, 13.311], ["Rh", 3.325, 7.259, 13.363], ["Rh", 3.27, 0.14, 13.425], ["Rh", 5.485, 5.667, 13.491], ["Rh", 7.651, 11.244, 13.575], ["Rh", 1.133, 4.207, 13.765], ["Rh", 3.308, 9.821, 13.945], ["Rh", 3.364, 2.728, 14.077], ["Rh", 5.443, 8.323, 14.502], ["Rh", 5.464, 1.189, 14.621], ["Rh", 7.666, 6.789, 14.711], ["Rh", 3.274, 12.328, 14.872], ["Rh", 3.304, 5.231, 14.973], ["Rh", 5.493, 10.838, 15.13], ["Rh", 5.509, 3.738, 15.295], ["Rh", 7.679, 9.336, 15.452], ["Rh", 1.099, 2.263, 15.747], ["Rh", 3.267, 7.836, 15.881], ["Rh", 3.28, 0.723, 16.005], ["Rh", 5.488, 6.295, 16.163], ["Rh", 7.668, 11.877, 16.308], ["Rh", 1.11, 4.797, 16.473], ["Rh", 3.292, 10.379, 16.644], ["Rh", 3.306, 3.283, 16.789], ["Rh", 5.49, 8.882, 17.016], ["Rh", 5.483, 1.762, 17.177], ["Rh", 7.683, 7.353, 17.316], ["Rh", 1.09, 0.235, 17.485], ["Rh", 3.293, 5.833, 17.632], ["Rh", 5.484, 11.429, 17.801], ["Rh", 5.49, 4.323, 17.955], ["Rh", 7.682, 9.916, 18.124], ["Rh", 1.1, 2.817, 18.322], ["Rh", 3.288, 8.395, 18.492], ["Rh", 3.288, 1.286, 18.632], ["Rh", 5.478, 6.877, 18.797], ["Rh", 7.669, 12.467, 18.954], ["Rh", 1.093, 5.364, 19.112], ["Rh", 3.289, 10.954, 19.273], ["Rh", 3.295, 3.845, 19.427], ["Rh", 5.483, 9.44, 19.621], ["Rh", 5.482, 2.326, 19.784], ["Rh", 7.675, 7.916, 19.942], ["Rh", 1.089, 0.81, 20.1], ["Rh", 3.282, 6.398, 20.26], ["Rh", 5.479, 11.997, 20.431], ["Rh", 5.481, 4.884, 20.589], ["Rh", 7.678, 10.476, 20.753], ["Rh", 1.1, 3.374, 20.932], ["Rh", 3.291, 8.962, 21.1]], "upper_crystal": {"fills_the_heights_above_A": 21.167, "vectors_A": [[-6.5829, 0.0, 0.0], [-2.1943, -12.7004, 0.0], [2.1943, 5.592, 0.1642]], "atoms_A": [["Rh", 7.68, 9.904, 18.13]]}}, "notes_on_the_results": {"doubts": ["In the transmission's longer slab r²SCAN leaves a force of 0.10 eV/Å on a relaxed atom."]}, "run_times": ["r²SCAN relaxation between two leads, in our DFT code (194 atoms): 489 s on 32 vCPUs (Intel Xeon).", "r²SCAN transmission in our DFT code (290 atoms): 318 s on one H100.", "PBEsol transmission in our DFT code (290 atoms): 299 s on one H100.", "LAK transmission in our DFT code (290 atoms): 391 s on one H100."]}